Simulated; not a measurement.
{"formula": "Sr3Ni2Cu2As4", "space_group": "P-3m1", "property": "optical response and colour of a metal", "method": {"name": "r²SCAN", "program": "dft", "known_error": "In our tests on 21 metals, its reflectance near 633 nm missed the measured one by 4 percentage points in the median, but by 19 to 28 in copper, TiN and AuAl₂, and in an earlier test by 38 in VN."}, "notes": ["The spectrum is that of independent particles, without local fields or spin–orbit coupling. The free electrons' damping isn't calculated, but taken as 0.1 eV. The transitions between bands are smeared by 0.1 eV, and their lifetimes, which would smooth peaks and dips, are left out.", "A reflectance is a flat surface's at normal incidence, and the colour is that of its mirror reflection in daylight. They and ε are means over polarisations. The film is free-standing and has that mean ε, and the sunlight is AM1.5G. The sphere is far smaller than the wavelength, and a value for a range is a mean over photon energy. The dip is the lowest clear local minimum from 390 to 750 nm, and its place is only rough.", "The lowest plasmon is taken as the first energy at which ε₁ rises through zero with an ε₂ under 2, or under 5 if that zero is sharp. The strongest peak of energy loss can lie far higher. Over 8 eV ε₁ often grazes zero, so the plasmon can be many eV wide, and another zero could have counted. Its energy hasn't been tested against measurement."], "values": {"unscreened_plasma_energy_of_free_electrons_eV": 2.94, "least_unscreened_plasma_energy_over_polarisations_eV": 0.21, "polarisation_of_plasmon_and_onset": "across c", "lowest_plasmon_eV": 14.11, "interband_onset_eV": null, "reflectance_percent": {"450 nm": 33, "550 nm": 34, "633 nm": 27, "650 nm": 28}, "permittivity_at_633_nm": {"ε1": 4.0, "ε2": 5.9}, "dip_in_reflectance": {"wavelength_nm": 630, "reflectance_percent": 27}, "interband_ε2": {"0.5 eV": 25, "0.75 eV": 8.7, "1 eV": 9.5, "1.25 eV": 9.9, "1.5 eV": 13, "2 eV": 6.0, "3 eV": 8.9, "5 eV": 6.7}, "colour_CIELAB": {"L*": 64, "a*": -5, "b*": -1, "C*": 5}, "sunlight_absorbed_by_an_opaque_piece_percent": 60, "daylight_through_a_10_nm_film_percent": 46, "width_of_hyperbolic_range_eV": 0.4, "absorption_of_a_small_sphere_in_water_um2_per_um3": {"400 to 700 nm": 16, "700 to 1350 nm": 9.4}, "mean_interband_ε2_from_800_to_2500_nm": 11}, "structure": {"cell": {"a": 4.118, "c": 15.71}, "sites": [["Sr", "1a", 0, 0, 0], ["Sr", "2c", 0, 0, 0.282], ["Ni", "2d", "1/3", "2/3", 0.446], ["Cu", "2d", "1/3", "2/3", 0.8579], ["As", "2d", "1/3", "2/3", 0.1394], ["As", "2d", "1/3", "2/3", 0.5897]], "relaxed_in": "r²SCAN", "starting_structure": "a calculated one from the Alexandria database"}, "ground_state": {"method": "r²SCAN", "program": "dft", "energy_above_hull_meV_per_atom": 57, "magnetic_order": "none"}, "notes_on_the_results": {"notes": ["The free electrons' plasma energy is 2.94 eV (3.6 across c and 0.2 along c). The plasmon is given for light polarised across c, where the crystal conducts best. That polarisation's ε₁ first rises through zero at 1.07 eV, but with an ε₂ of 5.4 that is too damped to count as a plasmon. The lowest zero that is sharp, or has little loss, is the plasmon at 14.11 eV.", "Up to 8 eV, the mean ε₂ of the transitions between bands has local peaks of 27 at 0.5 eV, 14 at 1.6 eV, 9.0 at 3.0 eV and 6.6 at 6.6 eV. For light polarised across c, the ε₂ of the transitions between bands is already over 1 at 0.3 eV, the lowest energy that is looked at, so no onset is given. A clear window, in which it stays under 1 just above the plasmon, is looked for only where the plasmon lies under 5 eV.", "Between 0.5 and 5 eV, a small sphere of it in water absorbs with its most prominent peak at 1.80 eV, where its cross-section for each volume is 19 μm² per μm³ and ε is 0.58 + 7.0i for the polarisation that absorbs most. By 5 eV that cross-section has risen further, to 55. The sphere's plasmon needs ε₁ near −3.5 and a small ε₂.", "From 0.54 eV to 0.94 eV the crystal is hyperbolic: ε₁ is negative for one polarisation and positive for another, and in both larger in size than ε₂. The loss matters least at 0.64 eV, where ε is −30 + 21i across c and 19 + 4.9i along c. Its lower end is set by the negative ε₁, and just beyond it ε is −41 + 41i across c. Its upper end is set by the negative ε₁, and just beyond it ε is −6.5 + 6.6i across c."]}, "run_times": {"this_property": ["r²SCAN single point with independent-particle optics (11 atoms, 324 k-points, 174 bands, k·p interpolation between the k-points): 2.2 min on 4 vCPUs (Intel Xeon)."]}}